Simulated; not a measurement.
{"formula": "YbMgGe", "space_group": "Pnma", "property": "Bader charges", "method": {"name": "r²SCAN, with Bader's analysis of the density", "program": "our DFT code", "known_error": "In our tests on over 100 crystals, our DFT code's and VASP's mean charges of an element differed by 0.01 e in the median, and by about 0.3 e at most, in perchlorates, where our DFT code's match a calculation with all the electrons."}, "notes": ["A Bader charge is not an oxidation state: in a salt it's usually smaller, and in an alloy it also counts how the atoms share the space.", "Our own script averages the atoms' charges, and gives any maximum of the density on a bond between two like atoms of a non-metal or metalloid to those atoms.", "Electrons between the atoms, as in an electride, count as an atom's unless the density has a maximum there.", "The values leave out spin–orbit coupling.", "The remaining notes are on the crystal's structure and ground state.", "A real form can lie above another if it is made at high pressure or temperature. DFT can also misrank two forms, as r²SCAN puts rutile above anatase, and hcp Co above bcc.", "r²SCAN binds trivalent Yb too weakly, by about 0.6 eV for each Yb atom beyond its usual error, and divalent YbCl₂ by 0.4, in our tests against measurement. It also puts Yb's filled 4f levels too high, which narrows the gap of a compound of divalent Yb or closes it."], "caution": "The crystal's structure or ground state is in some doubt; see the notes after the results.", "values": {"mean_charges_e": {"Yb": 1.28, "Mg": 1.46, "Ge": -2.74}, "mean_basin_volumes_Å3": {"Yb": 18.5, "Mg": 7.5, "Ge": 40.9}}, "structure": {"cell": {"a": 7.299, "b": 4.358, "c": 8.41}, "sites": [["Yb", "4c", 0.0239, 0.25, 0.1799], ["Mg", "4c", 0.1435, 0.25, 0.5615], ["Ge", "4c", 0.2619, 0.25, 0.8827]], "relaxed_in": "r²SCAN", "starting_structure": "a calculated one from the Materials Project"}, "ground_state": {"method": "r²SCAN", "program": "our DFT code", "energy_above_hull_meV_per_atom": 10, "magnetic_order": "none"}, "notes_on_the_results": {"notes": ["The remaining notes are on the crystal's structure and ground state.", "The crystal lies 10 meV per atom above another structure of this formula, one built by analogy in space group P-62m.", "Spin–orbit coupling takes the ground state's density of states at the Fermi level from 0.69 to 4.79 per eV per atom. So large a change may come from a sharp peak, and is then unreliable."]}, "run_times": {"this_property": ["Our DFT code, r²SCAN single point with Bader charges (12 atoms, 320 k-points): 62 s on 4 vCPUs (AMD EPYC)."]}}